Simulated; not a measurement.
{"formula": "BaW2P2", "space_group": "I4/mmm", "property": "electric field gradients and quadrupole couplings", "method": {"name": "r²SCAN", "program": "dft", "known_error": "In our tests on 74 crystals, 83 quadrupole couplings of various elements lay typically 10% from the measured ones, and within 25% four times in five, though small ones can be far off."}, "notes": ["The gradients are for atoms at rest. Vzz is the tensor's principal value of largest size. A coupling is the size of eQVzz/h, for the isotope's tabulated quadrupole moment Q (Stone, IAEA, INDC(NDS)-0833, 2021).", "Spin–orbit coupling is left out, which can move the gradients at and beside W. In our tests it moved some heavy elements' by next to nothing, and Bi's in Bi₂Se₃ by over half.", "We haven't compared a gradient at W with measurement, so the known error doesn't cover it."], "caution": "Some of these results are doubtful; see the notes after them.", "structure": {"cell": {"a": 3.852, "c": 14.099}, "sites": [["Ba", "2a", 0, 0, 0], ["W", "4d", 0, 0.5, 0.25], ["P", "4e", 0, 0, 0.3631]], "relaxed_in": "r²SCAN", "starting_structure": "a calculated one from the Alexandria database"}, "values": {"sites": {"Ba": {"Vzz_1e21_V_per_m2": -10.7, "asymmetry": 0.0, "Vzz_axis": "along c", "isotope": "137Ba", "quadrupole_coupling_size_MHz": 61.1, "highest_NQR_line_MHz": 30.5}, "W": {"Vzz_1e21_V_per_m2": 12.9, "asymmetry": 0.0}, "P": {"Vzz_1e21_V_per_m2": -2.57, "asymmetry": 0.0}}}, "ground_state": {"method": "r²SCAN", "program": "dft", "energy_above_hull_meV_per_atom": 79, "magnetic_order": "none"}, "notes_on_the_results": {"notes": ["At W and P, a coarser mesh of k-points may change the gradient by up to a quarter, or by 0.04 × 10²¹ V/m² where it is small."]}, "run_times": {"this_property": ["r²SCAN single point with electric field gradients, 2 runs (5 atoms): 15 s (1,728 k-points) and 26 s (3,888 k-points) on 4 vCPUs (AMD EPYC)."]}}